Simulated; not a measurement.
{"formula": "Ca3Ag3Sb2As", "space_group": "P-62m", "property": "orbital make-up of the electronic states", "method": {"name": "r²SCAN, with Löwdin's projections of the states", "program": "our DFT code", "known_error": "In our tests on 61 crystals, our DFT code and VASP agreed within 0.05 eV on a centre and 1 point on a share nine times in ten, but another choice of orbitals often changes a share by 10 to 60% of itself, and typically moves a centre by 0.1 eV, or by 0.3 for an early metal's d and 0.7 for a metal's p."}, "notes": ["Our DFT code projects the states on free atoms' orbitals, made orthogonal by Löwdin's method, and our own script averages over energy, so counts and shares are approximate.", "A shell's centre is the mean energy of the middle 80% of its filled states, over all its element's atoms, and its marks are the means around their 10% and 90% points. Its count includes its share of the bonds, so a formally empty shell has one too.", "Energies are from the Fermi level, and states are counted down to −12 eV, or −17 for Sb 5s, Sb 5p, As 4s and As 4p. A shell may have gaps between its marks, so its centre is a mean and needn't be a level. Weight in a distant band can pull a mark far out, and the centre too.", "Densities of states are of both spins, and are converged to about 5%, except beside narrow peaks and in dips. Those at the Fermi level are averaged over about 0.1 eV, so beside a steep edge they take in its tail.", "The rest of the states lies in shells that aren't named, such as most elements' outer s, or in no orbital, as between the atoms. Most metals' empty p shells aren't projected on, so their neighbours' counts and shares take in part of that weight.", "The empty d shell of Ca is projected on for the shares, and not for the counts.", "The d shell of Ca is wide enough to take in part of the neighbours' states, so its weight at the Fermi level can be too high.", "These states are calculated without spin–orbit coupling, which would split Sb 5p.", "The remaining notes are on the crystal's structure and ground state.", "The ground state's two gaps alone don't show whether spin–orbit coupling has inverted the bands."], "caution": "The crystal's structure or ground state is in some doubt; see the notes after the results.", "structure": {"cell": {"a": 7.433, "c": 4.479}, "sites": [["Ca", "3f", 0.399, 0, 0], ["Ag", "3g", 0.7596, 0, 0.5], ["Sb", "2d", "1/3", "2/3", 0.5], ["As", "1a", 0, 0, 0]], "relaxed_in": "r²SCAN", "starting_structure": "a calculated one from the Open Quantum Materials Database"}, "values": {"filled_shells": {"Ag 4d": {"electrons_per_atom": 9.9, "centre_eV": -5.04, "lower_mark_eV": -5.7, "upper_mark_eV": -4.0}, "Sb 5s": {"electrons_per_atom": 1.7, "centre_eV": -9.75, "lower_mark_eV": -10.1, "upper_mark_eV": -6.4}, "Sb 5p": {"electrons_per_atom": 4.7, "centre_eV": -2.62, "lower_mark_eV": -5.1, "upper_mark_eV": -1.2}, "As 4s": {"electrons_per_atom": 1.8, "centre_eV": -11.13, "lower_mark_eV": -11.4, "upper_mark_eV": -6.8}, "As 4p": {"electrons_per_atom": 4.6, "centre_eV": -2.83, "lower_mark_eV": -5.7, "upper_mark_eV": -1.1}}, "states_at_the_fermi_level_per_eV_per_atom": 0.004, "mean_states_per_eV_per_atom_in_ranges_from_the_fermi_level": {"−1.5 to 0 eV": 0.29, "−0.3 to 0 eV": 0.007, "0 to 0.3 eV": 0.006, "0 to 1.5 eV": 0.27}, "shares_at_the_fermi_level_percent": {"As 4p": 27, "Sb 5p": 21, "Ca 3d": 17, "Ag 4d": 10, "As 4s": 5, "Sb 5s": 2, "the rest": 18}, "states_at_the_fermi_level_per_eV_per_atom_of_its_element": {"Ca 3d": 0.002, "Ag 4d": 0.001, "Sb 5s": 0.0, "Sb 5p": 0.004, "As 4s": 0.002, "As 4p": 0.01}}, "ground_state": {"method": "r²SCAN", "program": "our DFT code", "energy_above_hull_meV_per_atom": 23, "magnetic_order": "none"}, "notes_on_the_results": {"notes": ["Within 1.5 eV of the Fermi level the density of states, per eV and atom and averaged over about 0.1 eV, is highest (0.97) at the upper end of that range. Within 1.5 eV of the Fermi level it is lowest (0.002) at −0.05 eV.", "The remaining notes are on the crystal's structure and ground state.", "The ground state's bands, in r²SCAN, touch or overlap only slightly, and that functional can close a real gap."]}, "run_times": {"this_property": ["Our DFT code, r²SCAN single point with density of states, 2 runs (9 atoms, 175 k-points, 1,500-point k-mesh for the density of states): 70 to 71 s each on 4 vCPUs (AMD EPYC).", "Of these, the runs added for the analysis of the shells (methods run: r²SCAN) used 4.7 vCPU-minutes.", "Of these, the runs added for the analysis of the Fermi level (methods run: r²SCAN) used 4.7 vCPU-minutes.", "A calculation may also rest on runs that weren't added for it."]}}